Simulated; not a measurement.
{"film": "TiSi", "face": "TiSi(210)", "precursor": "TiBr4", "co_reactants": ["SiCl4", "H2"], "about": "A calculated cycle of thermal atomic layer deposition (ALD), in growth on one face of the film itself, so it says nothing of nucleation on another material. Its values are calculated, and use a measurement only where they say so. The precursor and the process may never have been tried, and volatility wasn't calculated. * marks an adsorbed species, (g) a gas and (s) a solid. Formulas show which atoms are joined, and no multiple bonds.", "caveat": "In rev-vdW-DF2's tests of this slab with Cl, CO and an adatom, a finer k-mesh than the energies' moved an energy of adsorption by up to 0.005 eV (0.3%), a wider cell (where the site was the same) by 0.006 eV (0.4%), and more held layers by 0.03 eV (1.6%), where the percentages are of those energies' mean size.", "series": ["Thermal ALD on TiSi(210) with SiCl4 and then H2, in which the metal's precursor changes", "Thermal ALD on TiSi(210) from TiBr4, in which the co-reactant changes", "Thermal ALD from TiBr4 and SiCl4 and then H2, in which the film or its face changes"], "conditions": "TiBr4 at 10 Pa for 2 s, then SiCl4 at 100 Pa for 10 s, then H2 at 100 Pa for 10 s, each followed by 5 s in vacuum.", "method": {"slab": "The slab was cut from the crystal at rev-vdW-DF2's lattice (a = 6.520, b = 3.632, c = 4.994 Å), and is 8.2 Å thick, with its lowest 56% of atoms held and Si outermost. In rev-vdW-DF2 it had the lowest surface energy of 38 endings of 9 low-index faces that aren't polar, each in its smallest cell, at chemical potentials midway between those of the film's equilibria with its two neighbouring solids.", "dft": "Plane-wave PAW DFT in our DFT code. Each adsorbed fragment and each step was calculated alone on a slab about 11 to 14 Å wide. Learned potentials proposed poses and paths, and rev-vdW-DF2 gave the structures and the adsorbates' harmonic vibrations. r²SCAN+rVV10, optB88-vdW and RPBE are single points on those. optB88-vdW is close kin to rev-vdW-DF2, so their agreement shows little. RPBE has no dispersion, and can leave a molecule unbound on those structures, which acts as a false barrier to its landing, so its kinetics means little for bulky precursors.", "network": "The steps were listed by rule: the loss of each ligand, the scissions of small fragments, chosen transfers of H and of ligands, and the ways to volatile products. A step outside that list may be faster. A metal complex or silane that any of our cycles doses is taken only in the pose in which it lands, even where a step makes it on the face. Some have a form that is lower by 0.2 to about 2 eV, so such a step can be far too slow.", "rates": "Harmonic transition-state theory, on the adsorbates' own modes less a saddle's lowest, with those under 50 cm⁻¹ raised to that, and ideal gases with their full entropy. There's no tunnelling, and equivalent paths count once. Diffusion and a molecule's landing in its adsorbed state are assumed to have no barrier. An atom joins or leaves a solid, with no barrier, as a bare adatom. On a flat face a lone one usually lies well above the solid, so the last ligand may leave more easily at a real step or island. A metal atom can also do so with one of the face's O, as at a kink, and in a further run with one halogen. Either can give etching, which may or may not be real. Where DFT's layers of a compound film's own elements, or of Al or Zn, gather into islands, atoms also pass straight between those and the solids, which can speed etching as well as growth, though a step's values are a lone adatom's. Other atoms first have to leave theirs.", "simulation": "Our own mean-field rate equations, with 15 sites a nm² and nothing fitted to measurements, ran from the clean face for up to 100 cycles. Residues can go on building up for thousands, so even a growth that isn't marked as still changing may later fall, or stop. By-products never return, one with a metal, Si or B but no C or H leaves no faster than its vapour pressure in that functional allows (where it isn't also a reactant, and the calculated solids and 100 Pa of O2 can make it up; RPBE's is often many powers of ten above the others', and can give false etching), and the face keeps its structure. In a cycle, residues stay on top and block the face, and a solid that their chemical potentials favour is only noted. The precursor was also run by itself, on the steps that all its cycles on this face share, and once more with its metal's carbides, nitrides, oxides and phosphides free to grow and one atomic layer of the film within reach. Any carbon of its own can also become graphite, with no barrier, in a third such run, and in no other. In those three its own O, and its N except on a nitride, are crowded as its other fragments are. No other solid has a surface of its own, so the model can miss the growth of an oxide that ends a real window. The cycles ended sooner only where they repeated exactly, or were very slow to integrate. Any others are marked as still changing if their deposit varied by over 5% plus 0.005 atoms a nm² in the last 30, unless they swing. A swing's mean can depend on the time steps. The metal and each calculated compound of the film's two elements can grow, with no barrier to nucleation or to mixing, though a bare metal atom reaches a compound only through its pure solid, and one atomic layer of the earlier film can react in each cycle, or in the whole of a reactant's run by itself. Many windows rest on that depth. Si or B that nothing takes up stays adsorbed, so its dose limits itself by assumption. Bare foreign adatoms that are under 1e-20 a site name no solid, unless the face also holds islands of them, or bare carbon chains.", "crowding": "A fragment's binding weakens as in DFT's layers of it, or of one with the same two or more atoms other than H, and steeply beyond the densest, which a small cell can make too sharp for a large ligand. Any other, and NH3, is raised by the layer's spreading pressure times its van der Waals footprint, and if it's volatile by at most its binding. Any attraction in DFT's layers is left out, unless single atoms gather into islands. A gas with a calculated vapour pressure counts as volatile above 1e-4 Pa, a sharp switch that can itself start or stop the growth. Only this cycle's own layers lend their curves, so another cycle on this face may crowd the same fragment differently. A molecule that may lie on top of the layer takes almost no room, so one that evaporates slowly can pile up past a layer. A metal complex's saddle is raised as its reactants are, and any other by the mean of its two sides. There are no hydrogen bonds between unlike species, so NH3 and H2O are hindered too much. In 5678 of our rev-vdW-DF2 calculations of a fragment or a saddle in a layer of another, made after this rule was chosen, the mean rise was 0.52 eV, and 0.80 eV by this rule, whose mean error was 0.50 eV (77% of the rises' mean size). 40% of those layers were of O, CO, Cl or F, and 75% on pure metals. A full layer can jam, since a step's products need their whole size in it, which can give a false lack of growth. Growth can be very sensitive to those sizes: making one residue 7% smaller cut one cycle's a hundredfold, and giving fragments that differ only in H their own sizes, in place of one, moved some onsets by over 200 K, in several functionals alike. The model also assumes that H crowds only H, that bare metal atoms crowd only each other, that a co-reactant's own O, N, halogen, Si, B, Al or Zn species crowd only each other (but for O beside a halide or oxide precursor), and that all the rest crowd each other. In DFT's layers those groups do crowd each other. The assumption stands in for a real layer's defects and for reactions on top of it, so the groups' amounts can add up to more than a real face holds. One further run has a single group."}, "checks_against_measurements": ["This model missed our pass mark against published processes (70% of each outcome right, and temperatures within 50 K, better than guessing their median and 75% in order). So did an earlier version, whose cases guided its changes. It ran at its own doses, on flat faces, and is fitted to no case, but wasn't built blind to any. Growth counted, self-limited or not, at any temperature that the paper tried, unless one foreign solid stayed favoured. The figures are rev-vdW-DF2's. Its new cases are too few for a pass. Of 6 processes that grew the metal, it grew it in 3, but all of those are just old cases with one more dose. In 6 that grew an oxide or a nitride, it grew no metal, but nothing else either. For 7 precursors, its temperatures of decomposition were a mean 219 K from the published ones (42% of the absolute temperature; +162 K with its sign), or 120 K (23%; +40 K) if their carbon can become graphite, against 85 K for guessing their median. Many of the published ones are only upper bounds, and one is disputed. On the old cases, which are no test of the changes, it grew the metal in 19 of the 24 that did (RPBE in 4, and rev-vdW-DF2 in 2 if every adsorbate crowds every other), and wrongly in 3 of the 11 that didn't. It was off by 78 K (16%; +58 K) in 18 lowest reported temperatures of growth, against 47 K for guessing, and by 267 K (50%; +255 K) in 8 of decomposition, or 126 K (24%; +37 K) with graphite, against 86 K. Temperatures outside 50 to 650 °C count as those ends, and without graphite 9 of the 15 precursors didn't decompose below 650 °C. Most of the processes that grew the metal burn the ligands of Ru, Rh or Ir, and none confirms the model's growth from a chloride, or of a silicide or an aluminide.", "The model also missed our pass mark on published processes for Co, Cu, Ni, Pt, W and four nitrides, with no silicide or aluminide among them. They were listed beforehand, but the model was then changed after runs on closely related cycles, and a few weren't calculated. In rev-vdW-DF2 it grew the metal in 13 of 15 that did (7 if every adsorbate crowds every other, and 4 in RPBE), though two of those were only a Cu precursor's own decomposition. The count stayed at 13 until more of nitrogen's steps were added, which made it 14, but that came after these results had been seen, so the gain is no test. It grew the metal in just 2 of 12 more that had been set aside as poorer tests. It grew a conducting nitride in 2 of 10 that did, and only from 450 °C. Of 28 that gave an oxide, another nitride or nothing, it wrongly grew the conductor in 11 (4 with that crowding), and nothing in 14. With O₂ or O₃ as the only co-reactant, all 12 processes of Co, Cu, Ni and W really gave oxides, but it gave the metal in 7. It was off by a mean 122 K (23% of the absolute temperature; +89 K with its sign) in 11 lowest reported temperatures of growth, most of all on the nitrides, against 79 K for guessing their median. In 11 temperatures of decomposition, many only bounds and none on Cu or Ni, it was off by 264 K (51%; +264 K), or 135 K (26%; +84 K) with graphite, against 66 K. Those figures count as 650 °C the 2 that didn't grow below that, and the 7 that didn't decompose (1 with graphite).", "Against the tabulated enthalpies of 26 whole reactions of 12 precursors (halides, carbonyls and RuO₄), for each molecule of precursor, the mean absolute error was 1.57 eV (47% of the mean size) in rev-vdW-DF2, 1.59 (47%) in r²SCAN+rVV10, 1.94 (57%) in optB88-vdW and 1.76 (52%) in RPBE. Every one was too far uphill in every method, so the methods' spread doesn't show this error. VASP repeated three of them in all but RPBE, and was a further 0.05 to 0.36 eV uphill (2% to 13% of the error). In rev-vdW-DF2, 93 differences between them of over 0.3 eV (5.1 on average) were 15% off, and 95% had the right sign. So rev-vdW-DF2 missed our pass mark (0.5 eV and 15%). For 3 that burn two precursors' ligands, the mean absolute error was 5.53 eV (8.9% of the mean size) in rev-vdW-DF2, 4.46 (7.1%) in r²SCAN+rVV10, 5.67 (9.1%) in optB88-vdW and 4.88 (7.8%) in RPBE. So rev-vdW-DF2 missed our pass mark (the same).", "Against 15 barriers of small molecules on Ru, Rh, Ir and NiAl, derived from measurements (three are those of functionals that match molecular beams, one of them RPBE), the mean absolute error was 0.41 eV (46% of the mean size) in rev-vdW-DF2, 0.50 (55%) in r²SCAN+rVV10, 0.35 (39%) in optB88-vdW and 0.16 (18%) in RPBE. On average rev-vdW-DF2 put the 7 from the gas 0.56 eV (77%) too low, the 5 splittings on the surface 0.29 eV (31%) too low and the 3 recombinations 0.28 eV (22%) too high. In rev-vdW-DF2, 29 differences between them of over 0.2 eV (0.87 on average) were 58% off, and 86% had the right sign. So rev-vdW-DF2 missed our pass mark (0.2 eV and 25%, with differences under 50% off and 85% right in sign). RPBE met it. Trends between faces are barely tested. No measured case had a halogen, a precursor or a large ligand, or was on Mo or a silicide.", "Against 9 binding energies of H, O and small molecules on Ru, Rh and Ir, derived from measurements, the mean absolute error was 0.33 eV (29% of the mean size) in rev-vdW-DF2, 0.49 (43%) in r²SCAN+rVV10, 0.33 (29%) in optB88-vdW and 0.29 (25%) in RPBE. In rev-vdW-DF2, all of them were too strong. RPBE's error is mostly that of NH₃ and two alkanes, which it binds too weakly or not at all. In rev-vdW-DF2, 7 differences between them of over 0.2 eV (0.61 on average) were 25% off, and 100% had the right sign. So rev-vdW-DF2 missed our pass mark (0.2 eV and 25%, with differences under 50% off and 85% right in sign). Trends between faces are barely tested. No measured case had a halogen, a precursor or a large ligand, or was on Mo or a compound."], "this_network": {"fragments": 48, "steps": {"with a saddle": 61, "with no saddle on their lowest proposed path": 1, "with an estimated top": 5, "dropped, since a fragment of theirs falls apart by itself": 2}, "layers": 8}, "how_steps_are_given": "Each functional's list is the reaction energy and the barrier (electronic, in eV), and log10 of the rate constant per second at 200, 300 and 400 °C. All are for the bare face, and count from reactants that lie apart, so crowding changes them. A rate is the constant times each reactant's coverage, and a landing's is for one site at its dose's pressure. The bonds and the prefactor are rev-vdW-DF2's, and the prefactor goes with the electronic barrier at 300 °C. The lists of fastest steps rank only scissions, chosen transfers and desorption, and not additions or most other reverse steps, which may be faster.", "cycle": {"simulation": "rev-vdW-DF2's at 400 °C", "outcome": "no growth of TiSi", "route": "A closed route for one unit of film, which doesn't run at any useful rate. It's pieced together from the commonest steps in any of that simulation's cycles, with a preference for taking up a co-reactant and for ordinary by-products.", "net": {"reaction": "TiBr4(g) + SiCl4(g) + 4 H2(g) → TiSi(s) + 4 HBr(g) + 4 HCl(g)", "electronic energy, and free energy at 200, 300 and 400 °C with each gas at 1 bar, in eV": {"rev-vdW-DF2": [6.29, 4.76, 4.45, 4.15], "r²SCAN+rVV10": [6.66, 5.13, 4.82, 4.52], "optB88-vdW": [6.83, 5.3, 4.99, 4.69], "RPBE": [6.02, 4.49, 4.18, 3.88]}, "agreement": "The functionals agree on the sign at 300 °C, where they differ by up to 0.81 eV, or 18% of its mean size.", "by_other_methods": {"about": "Enthalpy at 298 K, partly from measurement. The gases and the solid's free atoms are in each method, in Gaussians, with rev-vdW-DF2's vibrations. The atoms condense by their elements' measured enthalpies of sublimation (CRC Handbook, 2000), and a compound forms from its elements in rev-vdW-DF2. It has no spin–orbit coupling, whose lowering of a heavy atom would put deposition further downhill. No rate or simulation uses it. Against the tabulated enthalpies of 12 reductions of gaseous halides and oxides by H₂, the mean absolute error was 0.46 eV (20% of the mean size) in ωB97M-V, 0.55 (23%) in ωB97M(2) and 0.35 (15%) in CCSD(T). So ωB97M-V missed our pass mark (0.5 eV and 15%). On the 26 reactions by which the slabs' methods were checked, the mean absolute error was 0.72 eV (21% of the mean size) in ωB97M-V, 0.85 (25%) in ωB97M(2) and 0.32 (9.4%) in CCSD(T). On the 3 that burn ligands, the mean absolute error was 1.68 eV (2.7% of the mean size) in ωB97M-V, 1.68 (2.7%) in ωB97M(2) and 0.32 (2.1%) in CCSD(T) (on the 1 that gave a value). No scored case had Rh or Ir.", "enthalpy_at_25_°C_eV": {"CCSD(T)": 5.67, "ωB97M-V": 5.1, "ωB97M(2)": 5.78}}}, "doses": [{"dose": "TiBr4", "sum": "TiBr4(g) → TiBr3* + Br*", "steps": [{"step": "TiBr4(g) → TiBr4*", "rev-vdW-DF2": [-2.52, 0.0, 3.6, 3.6, 3.5], "r²SCAN+rVV10": [-2.5, 0.0, 3.6, 3.6, 3.5], "optB88-vdW": [-2.49, 0.0, 3.6, 3.6, 3.5], "RPBE": [-0.67, 0.0, 3.6, 3.6, 3.5]}, {"step": "TiBr4* → TiBr3* + Br*", "rev-vdW-DF2": [-0.24, 0.13, 11.1, 11.4, 11.6], "r²SCAN+rVV10": [-0.33, 0.05, 12.0, 12.1, 12.2], "optB88-vdW": [-0.29, 0.08, 11.7, 11.8, 11.9], "RPBE": [-0.53, 0.0, 12.5, 12.5, 12.6], "bonds_at_the_saddle": "Ti–Br 3.24 Å", "log10_prefactor": 12.5}]}, {"dose": "SiCl4", "sum": "SiCl4(g) → 4 Cl* + Si*", "steps": [{"step": "SiCl4(g) → SiCl4*", "rev-vdW-DF2": [-0.57, 0.0, 4.8, 4.8, 4.7], "r²SCAN+rVV10": [-0.58, 0.0, 4.8, 4.8, 4.7], "optB88-vdW": [-0.66, 0.0, 4.8, 4.8, 4.7], "RPBE": [0.23, 0.23, -1.1, -0.4, 0.1]}, {"step": "SiCl4* → SiCl3* + Cl*", "rev-vdW-DF2": [-1.75, 0.35, 8.7, 9.4, 9.8], "r²SCAN+rVV10": [-1.56, 0.41, 8.0, 8.8, 9.3], "optB88-vdW": [-1.73, 0.35, 8.7, 9.3, 9.8], "RPBE": [-1.22, 0.51, 6.9, 7.9, 8.6], "bonds_at_the_saddle": "Cl–Si 2.11 Å", "log10_prefactor": 12.4}, {"step": "SiCl3* → SiCl2* + Cl*", "rev-vdW-DF2": [-0.13, 0.12, 11.6, 11.8, 12.0], "r²SCAN+rVV10": [-0.04, 0.17, 11.1, 11.4, 11.6], "optB88-vdW": [-0.14, 0.1, 11.8, 12.0, 12.1], "RPBE": [-0.04, 0.12, 11.6, 11.8, 12.0], "bonds_at_the_saddle": "Si–Cl 2.85 Å", "log10_prefactor": 12.9}, {"step": "SiCl2* → SiCl* + Cl*", "rev-vdW-DF2": [0.0, 0.14, 11.4, 11.7, 11.8], "r²SCAN+rVV10": [0.02, 0.24, 10.4, 10.8, 11.1], "optB88-vdW": [-0.06, 0.11, 11.8, 12.0, 12.1], "RPBE": [-0.08, 0.17, 11.1, 11.4, 11.6], "bonds_at_the_saddle": "Cl–Si 2.88 Å", "log10_prefactor": 12.9}, {"step": "SiCl* → Cl* + Si*", "rev-vdW-DF2": [-0.25, 0.12, 11.6, 11.8, 12.0], "r²SCAN+rVV10": [-0.33, 0.16, 11.2, 11.5, 11.7], "optB88-vdW": [-0.25, 0.14, 11.4, 11.7, 11.8], "RPBE": [-0.32, 0.16, 11.2, 11.5, 11.7], "bonds_at_the_saddle": "Si–Cl 2.63 Å", "log10_prefactor": 12.9}]}, {"dose": "H2", "sum": "TiBr3* + 4 H2(g) + Br* + 4 Cl* + Si* → TiSi(s) + 4 HBr(g) + 4 HCl(g)", "steps": [{"step": "TiBr3* → TiBr2* + Br*", "rev-vdW-DF2": [0.45, 0.48, 7.5, 8.4, 9.0], "r²SCAN+rVV10": [0.52, 0.59, 6.3, 7.4, 8.1], "optB88-vdW": [0.43, 0.5, 7.3, 8.2, 8.9], "RPBE": [0.29, 0.53, 6.9, 7.9, 8.6], "bonds_at_the_saddle": "Ti–Br 3.28 Å", "log10_prefactor": 12.6}, {"step": "TiBr2* → TiBr* + Br*", "rev-vdW-DF2": [1.06, 1.06, 2.0, 3.9, 5.2], "r²SCAN+rVV10": [0.96, 0.96, 3.3, 5.2, 6.4], "optB88-vdW": [1.02, 1.02, 2.7, 4.5, 5.7], "RPBE": [0.96, 0.96, 2.8, 4.6, 5.8], "bonds_at_the_saddle": "Ti–Br 3.99 Å", "log10_prefactor": 13.3}, {"step": "H2(g) → H2*", "times": "4", "rev-vdW-DF2": [-0.38, 0.0, 5.8, 5.7, 5.7], "r²SCAN+rVV10": [-0.42, 0.0, 5.8, 5.7, 5.7], "optB88-vdW": [-0.36, 0.0, 5.8, 5.7, 5.7], "RPBE": [-0.17, 0.0, 5.1, 5.0, 5.0]}, {"step": "TiBr* → Ti* + Br*", "rev-vdW-DF2": [1.04, 1.07, 1.0, 3.0, 4.4], "r²SCAN+rVV10": [1.15, 1.2, -0.4, 1.8, 3.4], "optB88-vdW": [1.02, 1.08, 0.9, 2.9, 4.3], "RPBE": [1.06, 1.17, -0.1, 2.1, 3.6], "bonds_at_the_saddle": "Ti–Br 5.14 Å", "log10_prefactor": 12.4}, {"step": "H2* → 2 H*", "times": "4", "rev-vdW-DF2": [-0.11, 0.64, 7.4, 8.4, 9.1], "r²SCAN+rVV10": [-0.14, 0.65, 7.3, 8.3, 9.0], "optB88-vdW": [-0.07, 0.67, 7.1, 8.1, 8.8], "RPBE": [0.01, 0.71, 6.7, 7.8, 8.6], "bonds_at_the_saddle": "H–H 1.36 Å", "log10_prefactor": 14.0}, {"step": "Br* + H* → HBr*", "times": "4", "rev-vdW-DF2": [1.27, 1.32, -0.2, 2.2, 4.0], "r²SCAN+rVV10": [1.31, 1.36, -0.7, 1.9, 3.7], "optB88-vdW": [1.31, 1.36, -0.7, 1.9, 3.7], "RPBE": [1.16, 1.2, 1.0, 3.3, 4.9], "bonds_at_the_saddle": "Br–H 1.46 Å", "log10_prefactor": 13.8}, {"step": "HBr* → HBr(g)", "times": "4", "rev-vdW-DF2": [0.53, 0.53, 9.5, 10.3, 10.9], "r²SCAN+rVV10": [0.56, 0.56, 9.2, 10.1, 10.7], "optB88-vdW": [0.56, 0.56, 9.2, 10.1, 10.7], "RPBE": [0.1, 0.1, 13.0, 13.1, 13.1], "log10_prefactor": 15.0}, {"step": "Cl* + H* → HCl*", "times": "4", "rev-vdW-DF2": [1.24, 1.25, 0.2, 2.6, 4.3], "r²SCAN+rVV10": [1.26, 1.26, 0.0, 2.5, 4.2], "optB88-vdW": [1.28, 1.29, -0.3, 2.2, 4.0], "RPBE": [1.12, 1.13, 1.5, 3.7, 5.2], "bonds_at_the_saddle": "Cl–H 1.31 Å", "log10_prefactor": 13.6}, {"step": "HCl* → HCl(g)", "times": "4", "rev-vdW-DF2": [0.47, 0.47, 9.9, 10.6, 11.1], "r²SCAN+rVV10": [0.51, 0.51, 9.5, 10.3, 10.8], "optB88-vdW": [0.49, 0.49, 9.7, 10.5, 11.0], "RPBE": [0.07, 0.07, 13.0, 13.1, 13.1], "log10_prefactor": 14.8}, {"step": "Ti* → Ti(s)", "reaction_energy_eV": {"rev-vdW-DF2": -1.12, "r²SCAN+rVV10": -0.99, "optB88-vdW": -1.12, "RPBE": -1.08}}, {"step": "Ti(s) + Si* → TiSi(s)", "reaction_energy_eV": {"rev-vdW-DF2": -1.76, "r²SCAN+rVV10": -1.96, "optB88-vdW": -1.72, "RPBE": -1.75}}]}]}, "competing_reactions": {"fastest_steps_of_each_reactant_and_ligand": {"TiBr4*": [{"step": "TiBr4* → TiBr3* + Br*", "values": "as above"}, {"step": "TiBr4* + Si* → TiBr3* + SiBr*", "rev-vdW-DF2": [0.0, 0.58, 6.0, 7.1, 7.8], "r²SCAN+rVV10": [0.0, 0.52, 6.6, 7.6, 8.3], "optB88-vdW": [-0.05, 0.55, 6.3, 7.3, 8.0], "RPBE": [-0.23, 0.41, 7.8, 8.5, 9.1], "bonds_at_the_saddle": "Ti–Br 3.29 Å, Br–Si 2.36 Å", "log10_prefactor": 12.2}, {"step": "TiBr4* + SiCl3* → TiBr3* + SiBrCl3*", "note": "Its top isn't a converged saddle, but is held where a learned potential's was.", "rev-vdW-DF2": [-3.0, 0.0, 2.1], "r²SCAN+rVV10": [1.3, 1.3, -1.2, 1.2, 2.8], "optB88-vdW": [1.48, 1.48, -2.2, 0.6, 2.5], "RPBE": [0.72, 1.27, -1.3, 1.1, 2.7], "log10_prefactor": 13.6}, {"step": "TiBr4* → TiBr4(g)", "rev-vdW-DF2": [2.52, 2.52, -8.7, -4.2, -1.1], "r²SCAN+rVV10": [2.5, 2.5, -8.5, -4.0, -0.9], "optB88-vdW": [2.49, 2.49, -8.4, -3.9, -0.8], "RPBE": [0.67, 0.67, 11.1, 12.1, 12.8], "log10_prefactor": 18.0}], "SiCl4*": [{"step": "SiCl4* → SiCl4(g)", "rev-vdW-DF2": [0.57, 0.57, 10.4, 11.2, 11.8], "r²SCAN+rVV10": [0.58, 0.58, 10.2, 11.1, 11.7], "optB88-vdW": [0.66, 0.66, 9.4, 10.4, 11.1], "RPBE": [-0.23, 0.0, 13.0, 13.1, 13.1], "log10_prefactor": 16.2}, {"step": "SiCl4* → SiCl3* + Cl*", "values": "as above"}], "H2*": [{"step": "H2* → H2(g)", "rev-vdW-DF2": [0.38, 0.38, 11.3, 11.9, 12.2], "r²SCAN+rVV10": [0.42, 0.42, 10.9, 11.5, 12.0], "optB88-vdW": [0.36, 0.36, 11.6, 12.1, 12.4], "RPBE": [0.17, 0.17, 13.0, 13.1, 13.1], "log10_prefactor": 15.2}, {"step": "H2* → 2 H*", "values": "as above"}, {"step": "H2* + Br* → HBr* + H*", "rev-vdW-DF2": [1.16, -2.0, 0.7, 2.6], "r²SCAN+rVV10": [1.17, 1.58, -2.5, 0.3, 2.3], "optB88-vdW": [1.24, 1.62, -2.9, 0.0, 2.0], "RPBE": [1.17, 1.52, -1.8, 0.8, 2.7], "bonds_at_the_saddle": "H–H 1.64 Å, H–Br 1.48 Å", "log10_prefactor": 14.2}]}, "the_precursor_alone": {"about": "One dose and purge of the precursor on the clean face at 400 °C, in rev-vdW-DF2's simulation.", "gases_given_off_less_taken_up_per_nm2": {"TiBr4(g)": -1.7, "TiBr3(g)": 0.56}, "left_on_each_nm2": {"Br*": 1.7, "TiBr3*": 1.1, "Si*": 0.32}, "one_of_its_routes": "TiBr4(g) → TiBr3* + Br*", "steps": [{"step": "TiBr4(g) → TiBr4*", "values": "as above"}, {"step": "TiBr4* → TiBr3* + Br*", "values": "as above"}]}, "by_thermodynamics": {"about": "Each reactant's most favourable overall reaction by itself or with the film, whatever its rate, among the calculated solids and this network's gases, by rev-vdW-DF2's free energy at 300 °C.", "TiBr4": "none", "SiCl4": {"reaction": "3 TiSi(s) + SiCl4(g) → 2 TiSi2(s) + TiCl4(g)", "electronic energy, and free energy at 200, 300 and 400 °C with each gas at 1 bar, in eV": {"rev-vdW-DF2": [-0.53, -0.69, -0.72, -0.76], "r²SCAN+rVV10": [-0.3, -0.46, -0.49, -0.52], "optB88-vdW": [-0.42, -0.58, -0.61, -0.64], "RPBE": [-0.58, -0.74, -0.77, -0.81]}, "agreement": "The functionals agree on the sign at 300 °C, where they differ by up to 0.28 eV, or 43% of its mean size."}, "H2": "none"}, "decomposition_in_the_gas": {"method": "Single points in Gaussian bases in our DFT code, on PBE0-D3(BJ) structures, for the single steps that a search with the learned potential OrbMol-v2 found likeliest. Saddles have transition-state theory's rates, and bonds that break without one a ceiling, from rejoining at every collision. The rates are for 10 Pa of the vapour in 100 Pa of N2, and are forward ones alone, so less is lost where the products rejoin. Surfaces, chains and routes of several steps aren't counted, and can be far faster. Against 5 measured rates of silanes' and aluminium alkyls' eliminations at high pressure, the rates were off by a mean factor of 18.1 in ωB97M-V, 19.8 in PBE0-D3(BJ) and 86.0 in r²SCAN-D4. As free-energy barriers, in ωB97M-V, 8 differences between them of over 0.2 eV (0.68 on average) were 29% off, and 100% had the right sign. So ωB97M-V missed our pass mark (tenfold, with differences under 50% off and 85% right in sign). No transition metal's rate was checked, nor the slowing at low pressure. These rates aren't in the simulation.", "TiBr4": {"fastest_at_400_°C": "TiBr4 → TiBr3 + Br", "doubts": ["Some of these results are doubtful; see the notes after them."], "log10 of a ceiling on the calculated channels' forward rate per second at 200, 300 and 400 °C": {"ωB97M-V": [-13.8, -9.1, -5.9], "PBE0-D3(BJ)": [-16.9, -11.6, -7.9], "r²SCAN-D4": [-20.5, -14.4, -10.3], "ωB97M(2)": [-18.9, -13.2, -9.3], "CCSD(T)": [-18.2, -12.6, -8.8]}, "notes_on_the_results": {"doubts": ["ωB97M-V's energy of TiBr4 → TiBr3 + Br is 44 kJ/mol below CCSD(T)'s 334 (both electronic), so the main value is unsure."]}}, "SiCl4": {"fastest_at_400_°C": "SiCl4 → SiCl3 + Cl", "log10 of a ceiling on the calculated channels' forward rate per second at 200, 300 and 400 °C": {"ωB97M-V": [-33.7, -25.2, -19.3], "PBE0-D3(BJ)": [-31.8, -23.6, -18.0], "r²SCAN-D4": [-31.6, -23.5, -17.9], "ωB97M(2)": [-33.3, -24.9, -19.1], "CCSD(T)": [-32.7, -24.4, -18.6]}}, "H2": {"fastest_at_400_°C": "H2 → 2 H", "log10 of a ceiling on the calculated channels' forward rate per second at 200, 300 and 400 °C": {"ωB97M-V": [-39.8, -31.6, -25.8], "PBE0-D3(BJ)": [-38.0, -30.1, -24.5], "r²SCAN-D4": [-39.4, -31.3, -25.6], "ωB97M(2)": [-39.8, -31.6, -25.8], "CCSD(T)": [-40.2, -31.9, -26.1]}}}}, "simulated_growth": {"about": "Simulated every 25 °C. Growth is the metal's atoms a nm² in the last cycle, and counts from 0.15. It's unlimited, as in chemical vapour deposition, if it's over 30 or if a dose of the precursor by itself still deposits over a quarter as much after 200 to 1,900 s of it, on the shared steps, which lack any traps or routes that this cycle's add. That deposit may then still be changing, by tenfold or more. What one reactant deposits otherwise is named at about that share, and etching is a net loss of the metal. Such rates assume an endless supply of gas. Self-limited growth needn't be saturated, since the cycle may clear the residues that stop a reactant by itself. A window is where growth is self-limited, the metal's share of the deposit is within 9 at.% of the film's, the precursor doesn't go on depositing with its residues, and no foreign solid is named. One is named only if it's favoured at the end of every dose (in unlimited growth, of the precursor's), among the elements and the incomplete set of compounds, nearly all binary, that were calculated. The face also has to hold over one atom a nm² of each of its foreign elements, even if only in whole ligands, so a solid may be favoured within a window too. Of several, the one that gains most for each of its atoms is named, though another may be more stable. All four functionals put every checked deposition from a halide, a carbonyl or RuO4 too far uphill, by about half of its enthalpy's mean size, so a lack of growth, or etching, may be false even where they agree.", "doubt": "In rev-vdW-DF2 at 375 °C a dose converts or removes nearly all of the main solid in the one layer within reach, so with a deeper reach it might go on.", "rev-vdW-DF2": {"outcomes": {"50 to 350 °C": "no growth of TiSi", "375 °C": "no growth of TiSi; a dose converts or removes nearly all of the main solid within reach, so the amounts may depend on that assumed depth", "400 to 425 °C": "no growth of TiSi", "450 to 500 °C": "etching", "525 to 650 °C": "etching; a dose converts or removes nearly all of the main solid within reach, so the amounts may depend on that assumed depth"}, "°C": [100, 150, 200, 250, 300, 350, 400], "Ti in a cycle": [0, 0, 0, 0, 0, 0, 0.044], "Si in a cycle": [0, 0.019, 0, 0, 0.0085, 0, 0.043], "Ti from the precursor alone": [0, 0, 0, 0, 0, 0, -0.0094], "still_changing_in_the_last_cycle": "175 to 200, 250 and 300 to 375 °C", "at_400_°C_where_the_cycles_give_no_growth": {"left_on_each_nm2": {"TiBr3*": 1.2, "Si*": 0.63, "Br*": 0.16, "TiBr2*": 0.068}, "most_limiting_step": "HBr* → HBr(g), in the dose and purge of H2. Its barrier on the bare face is 0.53 eV. Made ten times faster both ways, it raises the growth a few cycles later from 0.044 to 0.31, the most of 12 tried that pile up no residue. Over the last 20 of 200 more cycles the mean growth is 0.31 with that haste, and 0.044 without."}}, "r²SCAN+rVV10": {"outcomes": {"50 °C": "no growth of TiSi, with solid TiBr3 favoured", "75 to 425 °C": "no growth of TiSi", "450 to 550 °C": "etching", "575 to 650 °C": "etching; a dose converts or removes nearly all of the main solid within reach, so the amounts may depend on that assumed depth"}, "°C": [100, 150, 200, 250, 300, 350, 400], "Ti in a cycle": [0, 0, 0, 0, 0, 0, 0], "Si in a cycle": [0, 0, 0.028, 0.051, 0.013, 0, 0], "Ti from the precursor alone": [0, 0, 0, 0, 0, -0.008, -0.037], "still_changing_in_the_last_cycle": "200 to 400 °C", "at_400_°C_where_the_cycles_give_no_growth": {"left_on_each_nm2": {"Si*": 14, "Br*": 1.2}, "most_limiting_step": "HBr* → HBr(g), in the dose and purge of H2. Its barrier on the bare face is 0.56 eV. Made ten times faster both ways, it raises the growth a few cycles later from -6e-06 to 0.018, the most of 28 tried that pile up no residue. Over the last 20 of 200 more cycles the mean growth is 0.016 with that haste, and -5.4e-06 without."}}, "optB88-vdW": {"outcomes": {"50 to 400 °C": "no growth of TiSi", "425 to 475 °C": "etching", "500 to 650 °C": "etching; a dose converts or removes nearly all of the main solid within reach, so the amounts may depend on that assumed depth"}, "°C": [100, 150, 200, 250, 300, 350, 400], "Ti in a cycle": [0, 0, 0, 0, 0, 0, -0.075], "Si in a cycle": [0, 0, 0, 0, 0, 0, -0.075], "Ti from the precursor alone": [0, 0, 0, 0, 0, 0, -0.019], "at_400_°C_where_the_cycles_give_no_growth": {"left_on_each_nm2": {"Br*": 1.1, "Cl*": 0.78, "TiBr3*": 0.67, "Si*": 0.32}}}, "RPBE": {"outcomes": {"50 to 375 °C": "no growth of TiSi", "400 to 475 °C": "etching", "500 to 650 °C": "etching; a dose converts or removes nearly all of the main solid within reach, so the amounts may depend on that assumed depth"}, "°C": [100, 150, 200, 250, 300, 350, 400], "Ti in a cycle": [0, 0, 0, 0, 0, -0.028, -0.34], "Si in a cycle": [0, 0, 0, 0, 0, -0.028, -0.34], "Ti from the precursor alone": [0, 0, 0, 0, 0, -0.051, "etches all within reach"], "still_changing_in_the_last_cycle": "300 °C", "at_375_°C_where_the_cycles_give_no_growth": {"left_on_each_nm2": {}}}, "rev-vdW-DF2, if every adsorbate crowds every other": {"50 to 350 °C": "no growth of TiSi", "375 °C": "no growth of TiSi; a dose converts or removes nearly all of the main solid within reach, so the amounts may depend on that assumed depth", "400 to 425 °C": "no growth of TiSi", "450 to 525 °C": "etching", "550 to 650 °C": "etching; a dose converts or removes nearly all of the main solid within reach, so the amounts may depend on that assumed depth"}, "rev-vdW-DF2, if a metal atom can join or leave the film with one halogen, as at a kink": {"50 to 325 °C": "no growth of TiSi", "350 °C": "self-limited growth, off the film's composition", "375 to 425 °C": "no growth of TiSi", "450 to 475 °C": "etching", "500 to 650 °C": "etching; a dose converts or removes nearly all of the main solid within reach, so the amounts may depend on that assumed depth"}}, "one_simulated_cycle": {"about": "Cycle 31 of rev-vdW-DF2's simulation at 400 °C, on each nm². Only the largest amounts are given.", "doses": [{"dose": "TiBr4", "gases_given_off_less_taken_up": {"TiBr4(g)": -1.1, "TiBr3(g)": 0.82}, "left_after_its_purge": {"TiBr3*": 1.5, "Br*": 1.1, "Si*": 0.63}, "change_in_solids": {}}, {"dose": "SiCl4", "gases_given_off_less_taken_up": {"SiCl4(g)": -2.0, "SiCl2(g)": 2.0, "TiBr4(g)": 0.18}, "left_after_its_purge": {"Cl*": 4.1, "TiBr3*": 1.3, "Br*": 0.97, "Si*": 0.52}, "change_in_solids": {"TiSi(s)": 0.49, "Ti5Si4(s)": -0.11, "TiSi2(s)": 0.047}}, {"dose": "H2", "gases_given_off_less_taken_up": {"HCl(g)": 4.1, "H2(g)": -2.5, "HBr(g)": 1.0, "TiBr4(g)": 0.0083}, "left_after_its_purge": {"TiBr3*": 1.2, "Si*": 0.63, "Br*": 0.16, "TiBr2*": 0.068}, "change_in_solids": {"TiSi(s)": -0.44, "Ti5Si4(s)": 0.11, "TiSi2(s)": -0.047}}]}, "simulated_window_up_to_400_°C": {"rev-vdW-DF2": "none", "r²SCAN+rVV10": "none", "optB88-vdW": "none", "RPBE": "none", "agreement": "No functional has one.", "rev-vdW-DF2, if every adsorbate crowds every other": "none", "rev-vdW-DF2, if a metal atom can join or leave the film with one halogen, as at a kink": "none"}}